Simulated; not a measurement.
{"formula": "InAl3Te4", "space_group": "P6_3mc", "property": "Seebeck coefficient against doping and temperature", "of": {"carriers": "electrons"}, "method": {"name": "Boltzmann equation at a constant relaxation time, on HSE06's bands with spin–orbit coupling, as our own script fitted them to its levels and r²SCAN's", "program": "The DFT code and BoltzTraP2 26.3.1", "known_error": "In our only tests with gaps over 1 eV in r²SCAN, on three oxides and TiCoSb, whose gaps reach 2.2 eV, it fell short of all 14 measured coefficients, typically by a third. Our checks add no k-points between the lines that a note describes, so a value can occasionally be off by several times what they show, above all where many bands cross near an edge, as in a supercell."}, "notes": ["Each mass is that of one parabolic band with as many electrons and the same conductivity or Seebeck coefficient.", "The values without an axis are for grains of all orientations side by side.", "While one sign of carrier conducts, the coefficient depends on how the relaxation time changes with energy, and not on its length. The second set of values has scattering in proportion to the density of states, which in doped crystals missed measurements by more, nearly always falling short, and sometimes had the wrong sign.", "Doping only moves the Fermi level in the static crystal's bands, which is crude at 10²¹ per cm³. Phonon drag and polarons are left out, and whether the crystal can be so doped or so heated isn't calculated.", "The remaining notes are on the crystal's structure and ground state.", "Without spin–orbit coupling, a narrow gap in r²SCAN+rVV10 of a compound of Sb, Te, Hg or Tl can be too wide as well as too narrow."], "structure": {"cell": {"a": 4.131, "c": 34.981}, "sites": [["In", "2a", 0, 0, 0], ["Al", "2a", 0, 0, 0.0758], ["Al", "2b", "1/3", "2/3", 0.2494], ["Al", "2b", "1/3", "2/3", 0.3227], ["Te", "2a", 0, 0, 0.2138], ["Te", "2a", 0, 0, 0.3581], ["Te", "2b", "1/3", "2/3", 0.1113], ["Te", "2b", "1/3", "2/3", 0.9576]], "relaxed_in": "r²SCAN+rVV10", "starting_structure": "a calculated one, made by putting other elements into a structure from the Materials Project or the Crystallography Open Database and relaxing it with the learned potential PET-OMat"}, "values": {"net_doping_per_cm3": [1e+18, 1e+19, 1e+20, 1e+21], "seebeck_coefficient_microvolt_per_K": {"300 K": [-523, -327, -151, -52], "600 K": [-627, -430, -240, -91], "900 K": [-684, -488, -294, -122]}, "seebeck_coefficient_with_scattering_by_density_of_states_microvolt_per_K": {"300 K": [-466, -271, -106, -27], "600 K": [-564, -367, -180, -52], "900 K": [-613, -423, -231, -74]}, "seebeck_coefficient_by_axis_microvolt_per_K": {"a": {"300 K": [-535, -339, -160, -53], "600 K": [-635, -437, -246, -92], "900 K": [-690, -493, -298, -123]}, "c": {"300 K": [null, null, null, null], "600 K": [null, null, null, null], "900 K": [null, null, null, null]}}, "conductivity_over_relaxation_time_1e18_per_ohm_m_s": {"300 K": [0.063, 0.62, 5.9, 53], "600 K": [0.057, 0.57, 5.6, 51], "900 K": [0.053, 0.53, 5.2, 48]}, "conductivity_over_relaxation_time_by_axis_1e18_per_ohm_m_s": {"a": {"300 K": [0.079, 0.79, 7.9, 75], "600 K": [0.077, 0.77, 7.7, 72], "900 K": [0.074, 0.74, 7.4, 68]}, "c": {"300 K": [null, null, null, null], "600 K": [null, null, null, null], "900 K": [null, null, null, null]}}, "undoped_seebeck_coefficient_microvolt_per_K": {"600 K": null, "900 K": null}, "undoped_seebeck_coefficient_with_scattering_by_density_of_states_microvolt_per_K": {"600 K": 742, "900 K": 483}, "undoped_seebeck_coefficient_by_axis_microvolt_per_K": {"a": {"600 K": -663, "900 K": -470}, "c": {"600 K": null, "900 K": null}}, "undoped_conductivity_over_relaxation_time_1e18_per_ohm_m_s": {"600 K": 3.2e-05, "900 K": 0.0034}, "undoped_conductivity_over_relaxation_time_by_axis_1e18_per_ohm_m_s": {"a": {"600 K": 2.8e-05, "900 K": 0.0032}, "c": {"600 K": null, "900 K": null}}, "undoped_carriers_of_each_sign_per_cm3": {"600 K": 260000000000000.0, "900 K": 3.1e+16}, "fermi_level_above_the_conduction_band_bottom_eV": {"300 K": [-0.09, -0.03, 0.05, 0.24], "600 K": [-0.24, -0.12, 0.01, 0.22], "900 K": [-0.42, -0.24, -0.05, 0.2]}, "conductivity_mass_in_electron_masses": {"300 K": [0.45, 0.45, 0.48, 0.54], "600 K": [0.49, 0.5, 0.51, 0.56], "900 K": [0.53, 0.53, 0.54, 0.59]}, "seebeck_mass_in_electron_masses": {"300 K": [1.3, 1.3, 1.3, 1.8], "600 K": [1.4, 1.4, 1.5, 1.6], "900 K": [1.5, 1.5, 1.5, 1.5]}, "highest_power_factor_over_relaxation_time_1e10_W_per_m_K2_s": {"300 K": 15, "600 K": 45, "900 K": 73}, "doping_at_that_power_factor_per_cm3": {"300 K": 8e+20, "600 K": 6e+20, "900 K": 7e+20}, "seebeck_coefficient_at_that_power_factor_microvolt_per_K": {"300 K": -60, "600 K": -119, "900 K": -150}, "with_a_coefficient_of_at_least_100_microvolt_per_K": {"highest_power_factor_over_relaxation_time_1e10_W_per_m_K2_s": {"300 K": 14}, "doping_at_that_power_factor_per_cm3": {"300 K": 1e+20}, "seebeck_coefficient_at_that_power_factor_microvolt_per_K": {"300 K": -128}}, "gap_of_these_bands_eV": 1.27}, "ground_state": {"method": "r²SCAN+rVV10", "program": "dft", "energy_above_hull_meV_per_atom": 15, "magnetic_order": "none"}, "notes_on_the_results": {"notes": ["The bands are r²SCAN's, corrected by a fit to HSE06's own levels at 34 k-points. Near the edges the fit misses a point that is left out of it by about 3 meV, on average.", "The bands have a gap of 1.27 eV, against a gap of 1.00 eV in r²SCAN with spin–orbit coupling.", "The sums count the calculated bands' states within 1.2 eV of the band edges, with BoltzTraP2's limit on the Fermi function's argument (fd._FD_XMAX) set to 60. For the second set, our script finds the mean squared velocity at each energy in bins of 0.005 meV, on up to eight randomly shifted k-meshes.", "BoltzTraP2 interpolated the bands from 229 k-points that symmetry leaves distinct, and misses further points near the edges by about 4 meV. The crystal's lattice planes lie up to 35.0 Å apart, so each k-point near a band edge was put on a line of 16 across the zone, at right angles to those planes. As a check, the sums were repeated with lines of half as many, and with a Fourier series that is smoother from one line to the next, each time with other random shifts. That changes the given tables of Seebeck coefficients and conductivities by 5% or less, with a coefficient's size taken as at least 86 μV/K and at most 500. Any that it changes by over 5%, or doesn't give, is null, as is an axis's coefficient wherever its conductivity is. So is any mass or power factor that rests on one, or itself changes by over 10%, or whose best doping isn't settled.", "The undoped values hang on the gap, and the coefficient above all on the assumption that electrons and holes have the same relaxation time. At 600 and 900 K they hold only for a perfect crystal, since a real one's defects can outnumber so few carriers. At 300 K so few carriers cross the gap that they aren't given.", "The highest power factor is sought among the dopings of 10¹⁷ to 10²¹ per cm³ that give the coefficient the carriers' own sign, and leave the Fermi level within 0.5 eV of the gap. At 300 K its coefficient is under 100 μV/K in size, so the carriers' own conduction of heat would leave a poor thermoelectric."]}, "run_times": {"this_property": ["r²SCAN single point, 2 runs (16 atoms): 15 s (36 k-points) and 34 s (162 k-points) on 4 vCPUs (AMD EPYC).", "r²SCAN single point with band energies (16 atoms, 36 k-points, bands at 33 k-points): 12 s on 16 vCPUs (AMD EPYC).", "r²SCAN single point with band energies (16 atoms, 36 k-points, bands at 12 k-points): 22 s on 4 vCPUs (AMD EPYC).", "r²SCAN+SOC single point with band energies, 4 runs (16 atoms, 36 k-points): from 30 s (bands at 4 k-points) to 2.4 min (bands at 74 k-points) on 16 vCPUs (Intel Xeon), summing to 4.4 min.", "Gaussian-process model of a hybrid's correction to the bands, 3 runs: 2 s each on 4 vCPUs (AMD EPYC), summing to 6 s.", "HSE06+SOC single point with band energies, 5 runs (16 atoms, 16 k-points, bands at 6 k-points, light settings): 2.8 to 8.1 min each on 32 vCPUs, summing to 29 min.", "r²SCAN+SOC single point with band energies, 2 runs (16 atoms, 36 k-points, bands at 82 k-points): 5.1 to 7.2 min each on 16 vCPUs (Intel Xeon).", "BoltzTraP2, band interpolation and Boltzmann transport, 3 runs (16 atoms, 30 bands): from 23 s (129 irreducible k-points) to 1.9 min (229 irreducible k-points) on 4 vCPUs (Intel Xeon), summing to 3.9 min.", "Together these used 20 vCPU-hours."]}}